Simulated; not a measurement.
{"material": "CaNi2P2", "structure_type": "space group I4/mmm", "space_group": "I4/mmm (139)", "method": "Plane-wave PAW DFT, on a perfect, fully ordered crystal. r²SCAN, PBEsol and RPBE each relaxed it at 0 K within its space group, and searched its primitive cell for a lower electronic or magnetic state. Each keeps its own lattice. The main method is r²SCAN, whose lattice and moments any further method takes, with no such search. Spin–orbit coupling is left out unless it's named. The linearised Boltzmann equation was solved with harmonic phonons and their couplings from density-functional perturbation theory. It leaves out thermal expansion, anharmonicity, defects, and scattering by other electrons or by spins. A mean resistivity is that of the mean conductivity. A mean free path is the Fermi surface's ρλ over the resistivity, unless it's weighted by the current.", "lab_check": "This method missed its lab check. At room temperature the main method differed from the measured phonon-limited resistivities of 10 compounds by a factor of 1.6 on average (7 too low). Studies of one compound can differ by 70%. It differed from 16 less certain values, most of which include defects' resistance, by a factor of 1.9 on average (15 too low).", "conventional_cell_by_method": {"r²SCAN": {"a_A": 3.8875, "c_A": 9.3218}, "PBEsol": {"a_A": 3.8613, "c_A": 9.2613}, "RPBE": {"a_A": 3.9567, "c_A": 9.4586}}, "primitive_cell_in_r²SCAN": {"vectors_A": [[-1.9438, 1.9438, 4.6609], [1.9438, -1.9438, 4.6609], [1.9438, 1.9438, -4.6609]], "fractional_sites": [["Ca", 0.0, 0.0, 0.0], ["Ni", 0.75, 0.25, 0.5], ["Ni", 0.25, 0.75, 0.5], ["P", 0.3753, 0.3753, 0.0], ["P", 0.6247, 0.6247, 0.0]]}, "by_method": {"r²SCAN": {"resistivity_uohm_cm": {"295 K": {"along a": 17.9, "along c": 9.34, "mean": 13.7}, "373 K": {"along a": 23.5, "along c": 12.4, "mean": 18.1}, "673 K": {"along a": 44.4, "along c": 23.8, "mean": 34.5}}, "at_295_K": {"mean_free_path_nm": {"along a": 7.69, "along c": 10.8}, "current_weighted_mean_free_path_nm": {"along a": 9.53, "along c": 11.9}}, "on_the_0_K_Fermi_surface": {"electron_phonon_coupling": 0.283, "transport_coupling": {"along a": 0.354, "along c": 0.251}, "log_mean_phonon_meV": 22.0, "squared_plasma_energy_eV2": {"along a": 19.0, "along c": 28.1}}}, "PBEsol": {"resistivity_uohm_cm": {"295 K": {"along a": 16.1, "along c": 8.07, "mean": 12.1}, "373 K": {"along a": 21.2, "along c": 10.7, "mean": 16.0}, "673 K": {"along a": 40.2, "along c": 20.7, "mean": 30.6}}, "at_295_K": {"mean_free_path_nm": {"along a": 8.52, "along c": 12.1}, "current_weighted_mean_free_path_nm": {"along a": 10.4, "along c": 13.2}}, "on_the_0_K_Fermi_surface": {"electron_phonon_coupling": 0.25, "transport_coupling": {"along a": 0.307, "along c": 0.224}, "log_mean_phonon_meV": 22.9, "squared_plasma_energy_eV2": {"along a": 18.6, "along c": 29.0}}}, "RPBE": {"resistivity_uohm_cm": {"295 K": {"along a": 19.3, "along c": 9.97, "mean": 14.7}, "373 K": {"along a": 25.2, "along c": 13.1, "mean": 19.3}, "673 K": {"along a": 47.6, "along c": 25.4, "mean": 36.9}}, "at_295_K": {"mean_free_path_nm": {"along a": 7.36, "along c": 10.3}, "current_weighted_mean_free_path_nm": {"along a": 8.83, "along c": 11.2}}, "on_the_0_K_Fermi_surface": {"electron_phonon_coupling": 0.266, "transport_coupling": {"along a": 0.326, "along c": 0.238}, "log_mean_phonon_meV": 20.8, "squared_plasma_energy_eV2": {"along a": 16.9, "along c": 25.5}}}}, "mean_resistivity_at_295_K": {"range_across_methods_as_percent_of_their_mean": 20.0, "over_copper's_in_the_same_functional": {"r²SCAN": 8.27, "PBEsol": 7.45, "RPBE": 7.89}}, "convergence_in_r²SCAN_at_295_K": {"meshes": {"electrons": [20, 20, 20], "phonons": [4, 4, 4], "scattering": [16, 16, 16]}, "compared_with": "only a scattering mesh of half the divisions", "largest_change_of_the_resistivity_along_an_axis_percent": -0.5}, "run_times": ["r²SCAN relaxation of the crystal, with a search for lower electronic states, in the DFT code (5 atoms): 242 s on 32 vCPUs (AMD EPYC).", "PBEsol relaxation of the crystal, with a search for lower electronic states, in the DFT code (5 atoms): 290 s on 32 vCPUs (AMD EPYC 9755).", "RPBE relaxation of the crystal, with a search for lower electronic states, in the DFT code (5 atoms): 272 s on 32 vCPUs (AMD EPYC 9755).", "r²SCAN phonons and phonon-limited resistivity, in the DFT code, 2 runs (5 atoms): 2,846 to 3,043 s each on 32 vCPUs (AMD EPYC 9755, Intel Xeon).", "PBEsol phonons and phonon-limited resistivity, in the DFT code, 2 runs (5 atoms): 633 to 881 s each on 32 vCPUs (AMD EPYC 9755, Intel Xeon).", "RPBE phonons and phonon-limited resistivity, in the DFT code, 2 runs (5 atoms): 962 to 1,823 s each on 32 vCPUs (Intel Xeon)."]}